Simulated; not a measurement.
{"series": "Capture at the levels of Al_Ga–C_O in β-Ga₂O₃", "what_changes": "the charge", "about": "These values are gathered from the members' own records, and the series may have further members that aren't given here. A pair of members is compared in the methods that have both. The methods disagree on it if two put it in opposite orders, each by more than any stated margin, and it's otherwise too close to tell if one is within that margin. Signs are counted likewise. A percentage is null where the mean size is within the margin. Agreement between methods doesn't show that they're right.", "quantities": [{"quantity": "the level above the valence band, in eV", "methods_and_checks": ["DFT, in supercells of 120 to 224 sites, with the screened hybrid HSE06, r²SCAN with 1/ε∞ of exact exchange (DD-r²SCAN), the middle-range hybrid HISS and plain r²SCAN. Each has its own band edges and its own curves, along the line between the two charges' minima. A small v is a vacancy. HSE06's levels passed their lab check, missing 55 measured ones, mostly in Si, Ge and GaN, by 0.13 eV on average (10% of the gap), while HISS's and r²SCAN's failed it. HSE06's differences within a host missed by 0.14 eV, nearly their own mean size, its only three in oxides were about 0.4 eV too shallow, and no gate oxide or silicon nitride was checked."], "members": [{"member": "(+1/0)", "note": "It lies on site 2 of Ga's 2 kinds (6 O at a mean 2.00 Å in the crystal) and site 3 of O's 3 kinds (3 Ga at a mean 1.87 Å in the crystal). +1 is never the stable charge if another defect of the same atoms counts at +2. Its own record has further notes.", "HSE06": 2.23, "DD-r²SCAN": 3.04, "HISS": 2.93, "r²SCAN": 1.41}, {"member": "(0/-1)", "note": "It lies on site 2 of Ga's 2 kinds (6 O at a mean 2.00 Å in the crystal) and site 3 of O's 3 kinds (3 Ga at a mean 1.87 Å in the crystal). Its own record has further notes.", "HSE06": 3.76, "DD-r²SCAN": 4.26, "HISS": 4.34, "r²SCAN": 2.69}], "agreement": {"margin": 0.03, "all methods": {"on_each_member's_sign": {"disagree": 0}, "on_each_pair's_order": {"disagree": 0}}, "DD-r²SCAN against HSE06": {"on_each_member's_sign": {"disagree": 0}, "on_each_pair's_order": {"disagree": 0}, "mean_difference": 0.655, "mean_absolute_difference_as_percent_of_the_mean_size": 21.9, "mean_absolute_difference_in_changes_between_members_as_percent_of_their_mean_size": 20.3}, "HISS against HSE06": {"on_each_member's_sign": {"disagree": 0}, "on_each_pair's_order": {"disagree": 0}, "mean_difference": 0.64, "mean_absolute_difference_as_percent_of_the_mean_size": 21.4, "mean_absolute_difference_in_changes_between_members_as_percent_of_their_mean_size": 7.8}, "r²SCAN against HSE06": {"on_each_member's_sign": {"disagree": 0}, "on_each_pair's_order": {"disagree": 0}, "mean_difference": -0.945, "mean_absolute_difference_as_percent_of_the_mean_size": 31.6, "mean_absolute_difference_in_changes_between_members_as_percent_of_their_mean_size": 16.3}}}, {"quantity": "the mean of the two charges' relaxation energies, in eV", "methods_and_checks": ["DFT, in supercells of 120 to 224 sites, with the screened hybrid HSE06, r²SCAN with 1/ε∞ of exact exchange (DD-r²SCAN), the middle-range hybrid HISS and plain r²SCAN. Each has its own band edges and its own curves, along the line between the two charges' minima. A small v is a vacancy. These missed their lab check: 20 in HSE06, mostly in GaN, were too large by 0.17 eV on average (53% of their mean), as an offset and not a factor, though changes within a host were good to 28%."], "members": [{"member": "(+1/0)", "note": "It lies on site 2 of Ga's 2 kinds (6 O at a mean 2.00 Å in the crystal) and site 3 of O's 3 kinds (3 Ga at a mean 1.87 Å in the crystal). +1 is never the stable charge if another defect of the same atoms counts at +2. Its own record has further notes.", "HSE06": 1.46, "DD-r²SCAN": 1.59, "HISS": 1.62, "r²SCAN": 1.37}, {"member": "(0/-1)", "note": "It lies on site 2 of Ga's 2 kinds (6 O at a mean 2.00 Å in the crystal) and site 3 of O's 3 kinds (3 Ga at a mean 1.87 Å in the crystal). Its own record has further notes. HSE06's, DD-r²SCAN's, HISS's and r²SCAN's rest on an extended curve."}]}, {"quantity": "the classical barrier to capturing an electron, in eV, where the level is in the gap and the curves give one under 2.5", "methods_and_checks": ["DFT, in supercells of 120 to 224 sites, with the screened hybrid HSE06, r²SCAN with 1/ε∞ of exact exchange (DD-r²SCAN), the middle-range hybrid HISS and plain r²SCAN. Each has its own band edges and its own curves, along the line between the two charges' minima. A small v is a vacancy. These missed their lab check: half of 16 in HSE06 were 0.12 to 2.3 eV where the measured activation energy is under 0.09, so a high one doesn't show that the real capture is slow."], "members": [{"member": "(+1/0)", "note": "It lies on site 2 of Ga's 2 kinds (6 O at a mean 2.00 Å in the crystal) and site 3 of O's 3 kinds (3 Ga at a mean 1.87 Å in the crystal). +1 is never the stable charge if another defect of the same atoms counts at +2. Its own record has further notes. r²SCAN's rests on an extended curve.", "HSE06": 0.03, "HISS": 0.09, "r²SCAN": 0.0}, {"member": "(0/-1)", "note": "It lies on site 2 of Ga's 2 kinds (6 O at a mean 2.00 Å in the crystal) and site 3 of O's 3 kinds (3 Ga at a mean 1.87 Å in the crystal). Its own record has further notes. HSE06's rests on an extended curve."}]}]}